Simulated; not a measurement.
{"formula": "CdHf(PO4)2", "space_group": "C2/m", "property": "spin–orbit splittings at the band edges", "method": {"name": "r²SCAN with spin–orbit coupling", "program": "dft", "known_error": "In our tests on 11 semiconductors with no atom heavier than tellurium, r²SCAN's split-off energies were typically 5% under the measured ones (in Carrier and Wei, arXiv:cond-mat/0403409), while its gaps are usually too narrow, and its spin splittings have had only one test against measurement (Sakano et al., arXiv:1205.3005)."}, "notes": ["The bands, and so the gap, were made self-consistent with spin–orbit coupling, with no atom moved.", "The crystal has an inversion, which with time reversal keeps every level twofold, so no band's spins are split.", "Coordinates of k are in the reciprocal axes of the conventional cell.", "The remaining notes are on the crystal's structure and ground state.", "The gap in r²SCAN is typically 20 to 30% too narrow, by our tests."], "structure": {"cell": {"a": 8.255, "b": 5.374, "c": 7.025, "beta": 93.1}, "sites": [["Cd", "2a", 0, 0, 0], ["Hf", "2c", 0, 0, 0.5], ["P", "4i", 0.3458, 0, 0.2614], ["O", "4i", 0.2343, 0, 0.4292], ["O", "4i", 0.2565, 0, 0.0694], ["O", "8j", 0.044, 0.2648, 0.7162]], "relaxed_in": "r²SCAN", "starting_structure": "a calculated one from the Alexandria database"}, "values": {"r²SCAN_gap_without_the_coupling_eV": 4.41, "r²SCAN_gap_with_the_coupling_eV": 4.41, "valence_top_at": "zone-boundary point k = (1, 0, 0)", "conduction_bottom_at": "Γ", "valence_spin_splitting_meV": 0, "valence_spin_splitting_coefficient_α_eV_Å": 0, "conduction_spin_splitting_meV": 0, "conduction_spin_splitting_coefficient_α_eV_Å": 0}, "ground_state": {"method": "r²SCAN", "program": "dft", "energy_above_hull_meV_per_atom": 27, "magnetic_order": "none"}, "notes_on_the_results": {"notes": ["Without the coupling, neither edge is a threefold level that lies clear of the other bands, so no split-off energy is given."]}, "run_times": {"this_property": ["r²SCAN+SOC single point with band energies (12 atoms, 64 k-points, with a search for the band edges over many further k-points): 8 s on 16 vCPUs (Intel Xeon)."]}}